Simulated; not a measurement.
{"film": "amorphous In–Zn oxide (In:Zn = 2:1)", "defect": "one added H", "method": "Plane-wave PAW DFT in VASP 6.6.1, with the potentials In_d, Ga_d_GW, Zn, O and H, at 450 eV, in a periodic amorphous cell of about 72 metal atoms, made self-consistent at the one k-point (¼, ¼, ¼). Each run begins with a rough one in PBEsol, which in a charged cell gives a BRMIX warning, as it starts from neutral atoms. Every run is a single point at a structure that r²SCAN relaxed in our DFT code, in a cell that a learned potential had quenched. A defect's structure is a minimum from a search about one site. It needn't be the lowest there, nor its charge the stable one. The cell has one defect for about 100 O, and a uniform background cancels any charge. Its O are matched to the perfect film's by the least movement, which also names any vacant site, and a distance from the defect is from the nearest of that site and its H. The O K edge is the absorption of X-rays by one O's 1s electron, in the dipole approximation, as the mean of three polarisations. The cell is made self-consistent, without spin, with a whole 1s electron or half of one taken from that O and from the cell, in the meta-GGA r²SCAN or LAK. With that density held, the empty levels are found at four special k-points. A line's energy is its level, plus the cost in total energy of the whole hole in the same functional, plus one constant for each method, which puts crystalline ZnO's highest peak at 537.6 eV, the median of seven published spectra, which span 1.1 eV. Lines are Gaussians, 1 eV wide at half height, and there are no vibrations or excitations of a second electron. Everything is for 528 to 548 eV. The edge is where the cross-section first reaches 0.25 Mb, the mean energy is weighted by it, and a peak is a maximum that stands out by 3% of the highest. An initial-state shift is the depth of r²SCAN's 1s level with no hole, less the mean in the perfect cell. For that, the levels of the half of the atoms that lie furthest from the defect are aligned with the perfect cell's. The O is the hydroxyl's, or at a vacancy the one within 4 Å whose level the vacancy changes most, up or down. It's compared with the O at the same site of the perfect film. A film's spectrum would be the mean over all its O. The initial-state shifts aren't corrected for the charged defect's periodic images or background. In, Ga and Zn count as bonded to O within 2.65, 2.35 and 2.5 Å, and to H within 2.45, 2.2 and 2.25, and H to O within 1.3.", "film's_making": "The film is modelled by 8 cubic, periodic and stoichiometric cells of 168 atoms, with no surface and no hydrogen of their own. A learned potential cooled each from a melt, at 30 K/ps from 1,900 to 700 K, at no pressure. Most compositions were cooled more slowly, but those like this one then tend to crystallise. r²SCAN relaxed the cells to zero pressure, though a cube keeps a shear stress of about 1 GPa, and aged them: it put a vacancy (neutral, and +2) or a proton at each O, or a hydride beside each metal atom, relaxed, undid that and relaxed again, and kept any form that was over 0.04 eV lower with no O–O or metal–metal bond. A wider search can still find lower ones. A sputtered or ALD film isn't made so, and its structure may differ.", "known_errors": "At three sites in r²SCAN with a whole hole, a 3×3×3 mesh in place of the four k-points changed the cross-section by 1% on average, and moved the edge and peaks by at most 0.1 eV, though a faint peak can come or go. No larger cell was tried, and no second code has repeated a spectrum.", "lab_check": "Six measured peaks of crystalline β-Ga₂O₃, In₂O₃ and Mg(OH)₂ were compared with our nearest ones. On the scale that we had fixed beforehand, from the highest peaks of ZnO and MgO, r²SCAN's with a whole hole were 1.0 eV off on average, or 30% of the peaks' spacing, which misses our bar of 15%. That matched different peaks of MgO, so after seeing the spectra we set the scale here on ZnO alone. On it the miss is 0.5 eV (15%) with a whole hole in either functional, which is no fresh test. Half a hole does as well on the oxides, but gives no separate first peak in the hydroxide. The heights weren't checked, and we found no measured spectrum of a film like these or of a defect.", "series": "O K edges: added H atoms in amorphous In–Zn oxide (In:Zn = 2:1)", "cell": {"name": "cell 1, site 95", "atoms_with_no_defect": "In48 Zn24 O96", "side_Å": 13.05, "film's_density_g/cm³": 6.48}, "charge": "+1", "hydrogen_is": "a hydroxyl", "atoms_within_4_Å_of_the_defect_or_described_below,_by_their_numbers_in_this_cell,_xyz_in_Å": "H 168: 0.00 0.00 0.00; O 164: -0.49 0.08 -0.84; O 95: 0.92 -0.61 1.49; Zn 53: 0.60 1.11 -2.26; In 25: -0.50 0.59 2.47; In 6: -0.55 -1.87 -1.93; O 148: -0.71 2.35 1.32; In 18: 0.36 -2.67 1.45; O 73: 0.51 -3.04 -0.59; In 23: -2.39 0.92 -1.84; O 140: 2.46 1.50 -1.58; O 98: -2.48 -0.26 2.14; O 123: 1.01 -0.61 -3.17; O 94: -0.75 2.48 -2.46; O 110: -1.74 -0.62 -3.08; In 41: 3.07 -0.93 1.67; O 156: -2.68 -2.36 -0.99; O 79: -1.64 -2.99 1.47; O 100: 3.57 -1.28 -0.41; In 16: -1.23 3.63 -0.47; O 147: 2.32 2.45 1.93; In 43: 3.03 -0.68 -2.44; In 26: -3.66 -1.36 0.66", "about_this_form": ["The film doesn't go back once this defect is undone, so its changes include a lasting rearrangement."], "O": "atom 164", "is": "a hydroxyl's O", "neighbours_(and_how_many_O_each_metal_has)": "Zn at 2.06 Å (4 O), In at 2.23 Å (6 O), In at 2.31 Å (6 O); H at 0.980 Å", "from_the_defect_Å": 0.98, "in_the_perfect_film": "Zn at 2.07 Å (4 O), In at 2.12 Å (4 O), In at 2.17 Å (6 O), In at 2.24 Å (6 O)", "moved_from_there_Å": 0.3, "initial-state_shift_in_r²SCAN_eV": 0.66, "of_which_the_change_from_the_perfect_film_eV": 0.69, "absorption_in_the_perfect_film": {"cross-section_in_Mb_at_every_0.5_eV_from_528_eV": {"r²SCAN, whole hole": "0.00 0.00 0.00 0.00 0.01 0.03 0.09 0.19 0.32 0.46 0.63 0.79 0.92 0.95 0.92 0.90 0.86 0.78 0.78 0.89 0.91 0.80 0.67 0.57 0.47 0.41 0.38 0.36 0.37 0.35 0.30 0.30 0.33 0.34 0.32 0.32 0.31 0.30 0.30 0.29 0.29", "r²SCAN, half a hole": "0.00 0.00 0.00 0.01 0.03 0.08 0.15 0.24 0.35 0.47 0.56 0.72 0.90 0.98 0.97 0.99 0.95 0.86 0.94 1.10 1.13 1.06 0.98 0.81 0.65 0.54 0.49 0.49 0.47 0.41 0.37 0.40 0.42 0.39 0.37 0.37 0.35 0.34 0.33 0.33 0.34", "LAK, whole hole": "0.00 0.00 0.00 0.00 0.01 0.03 0.10 0.20 0.31 0.44 0.60 0.80 0.98 0.99 0.91 0.86 0.79 0.74 0.75 0.84 0.85 0.75 0.65 0.56 0.46 0.40 0.37 0.35 0.36 0.34 0.30 0.29 0.32 0.33 0.32 0.32 0.31 0.30 0.29 0.29 0.29"}, "peaks_in_eV_(and_Mb)": {"r²SCAN, whole hole": "534.3 (0.95), 537.8 (0.93), 544.3 (0.35)", "r²SCAN, half a hole": "535.6 (0.99), 537.8 (1.14), 543.9 (0.42)", "LAK, whole hole": "534.3 (1.01), 537.8 (0.87), 544.4 (0.33)"}, "edge_eV": {"r²SCAN, whole hole": 531.74, "r²SCAN, half a hole": 531.56, "LAK, whole hole": 531.73}, "mean_energy_eV": {"r²SCAN, whole hole": 538.23, "r²SCAN, half a hole": 538.43, "LAK, whole hole": 538.21}}, "absorption_with_the_defect": {"cross-section_in_Mb_at_every_0.5_eV_from_528_eV": {"r²SCAN, whole hole": "0.00 0.00 0.00 0.00 0.00 0.00 0.00 0.01 0.03 0.08 0.16 0.26 0.43 0.63 0.69 0.75 0.87 0.98 1.08 1.21 1.29 1.24 1.10 0.92 0.78 0.69 0.60 0.53 0.47 0.42 0.40 0.40 0.39 0.36 0.34 0.35 0.36 0.35 0.35 0.35 0.35", "r²SCAN, half a hole": "0.00 0.00 0.00 0.00 0.00 0.00 0.01 0.03 0.07 0.11 0.16 0.25 0.38 0.50 0.59 0.62 0.68 0.74 0.84 0.96 1.05 1.14 1.16 1.14 1.12 1.11 1.07 0.93 0.74 0.63 0.59 0.57 0.52 0.46 0.45 0.44 0.43 0.42 0.42 0.41 0.38", "LAK, whole hole": "0.00 0.00 0.00 0.00 0.00 0.00 0.00 0.01 0.03 0.08 0.15 0.24 0.40 0.63 0.74 0.82 0.92 0.98 1.06 1.18 1.27 1.20 1.04 0.87 0.75 0.67 0.58 0.52 0.47 0.42 0.39 0.39 0.39 0.37 0.34 0.34 0.36 0.36 0.35 0.34 0.34"}, "peaks_in_eV_(and_Mb)": {"r²SCAN, whole hole": "538.0 (1.29)", "r²SCAN, half a hole": "539.0 (1.16)", "LAK, whole hole": "538.0 (1.27)"}, "edge_eV": {"r²SCAN, whole hole": 533.48, "r²SCAN, half a hole": 533.51, "LAK, whole hole": 533.54}, "mean_energy_eV": {"r²SCAN, whole hole": 539.39, "r²SCAN, half a hole": 540.03, "LAK, whole hole": 539.37}}, "change_from_the_perfect_film_eV": {"edge": {"r²SCAN, whole hole": 1.74, "r²SCAN, half a hole": 1.95, "LAK, whole hole": 1.81}, "mean energy": {"r²SCAN, whole hole": 1.17, "r²SCAN, half a hole": 1.6, "LAK, whole hole": 1.17}}, "run_times": ["r²SCAN ground state, with core levels and field gradients, in VASP, 2 runs (168 to 169 atoms): 417 to 677 s each on 16 vCPUs (AMD EPYC).", "r²SCAN single point with a core hole, and its absorption at that density, in VASP, 2 runs (168 to 169 atoms): 1,556 to 1,713 s each on 16 vCPUs (AMD EPYC, Intel Xeon).", "r²SCAN single point with half a core hole, and its absorption at that density, in VASP, 2 runs (168 to 169 atoms): 1,641 to 2,465 s each on 16 vCPUs (AMD EPYC).", "LAK single point with a core hole, and its absorption at that density, in VASP, 2 runs (168 to 169 atoms): 2,093 to 3,768 s each on 16 vCPUs (AMD EPYC, Intel Xeon).", "LAK ground state, with core levels and field gradients, in VASP, 2 runs (168 to 169 atoms): 855 to 973 s each on 16 vCPUs (Intel Xeon)."]}